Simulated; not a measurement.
{"formula": "CaScIn2", "space_group": "P4/mmm", "property": "Bader charges", "method": {"name": "r²SCAN, with Bader's analysis of the density", "program": "our DFT code", "known_error": "In our tests on over 100 crystals, our DFT code's and VASP's mean charges of an element differed by 0.01 e in the median, and by about 0.3 e at most, in perchlorates, where our DFT code's match a calculation with all the electrons."}, "notes": ["A Bader charge is not an oxidation state: in a salt it's usually smaller, and in an alloy it also counts how the atoms share the space.", "Our own script averages the atoms' charges, and gives any maximum of the density on a bond between two like atoms of a non-metal or metalloid to those atoms.", "Electrons between the atoms, as in an electride, count as an atom's unless the density has a maximum there."], "values": {"mean_charges_e": {"Ca": 1.29, "Sc": 1.36, "In": -1.33}, "mean_basin_volumes_Å3": {"Ca": 15.2, "Sc": 13.7, "In": 35.6}}, "structure": {"cell": {"a": 3.639, "c": 7.574}, "sites": [["Ca", "1a", 0, 0, 0], ["Sc", "1b", 0, 0, 0.5], ["In", "2h", 0.5, 0.5, 0.2736]], "relaxed_in": "r²SCAN", "starting_structure": "a calculated one from the Alexandria database"}, "ground_state": {"method": "r²SCAN", "program": "our DFT code", "energy_above_hull_meV_per_atom": 32, "magnetic_order": "none"}, "run_times": {"this_property": ["Our DFT code, r²SCAN single point with Bader charges (4 atoms, 1,944 k-points): 16 s on 4 vCPUs (AMD EPYC)."]}}